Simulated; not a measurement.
{"formula": "ZrNbNi6", "space_group": "P-6m2", "property": "relaxed structure and formation energy", "method": {"name": "r²SCAN", "program": "dft", "known_error": "On alloys and other crystals with few anions or none in our tests, it missed measured formation enthalpies by 0.05 eV per atom and volumes by 1.5% on average. Its competing phases and elements may have used one too. Put on one zero, their energies agreed within 0.13 meV per atom in nine of ten, but about one magnetic run in fifty ended in another state."}, "notes": ["A learned potential took the relaxation's first steps, and DFT finished it. No distortion of lower symmetry was looked for, except any that an order of spins or orbitals brings, so the crystal may be unstable against one.", "The hull is built from a list of measured and predicted phases of these elements, in the same method. Most of those were relaxed by a learned potential and then loosely by DFT, which in a few left the potential's cell as it was.", "In our tests the cohesive energies of 22 transition metals missed by 0.4 eV per atom on average, and a compound carries its elements' errors in proportion.", "The states at the Fermi level are averaged over about 0.1 eV.", "A label such as Ni1 counts that element's sites, in the structure's order.", "The formation energy is relative to ω-Zr (lower in r²SCAN than its usual form), bcc Nb and ferromagnetic fcc Ni.", "Our list of phases has no other structure of this formula, so none was compared."], "values": {"formation_energy_eV_per_atom": -0.348, "energy_above_hull_meV_per_atom": 13, "cohesive_energy_eV_per_atom": 5.35, "band_gap_eV": 0.0, "states_at_fermi_level_per_eV_per_atom": 0.54, "unenhanced_sommerfeld_coefficient_mJ_per_K2_per_mol_of_atoms": 1.28, "density_g_per_cm3": 8.98, "volume_Å3_per_atom": 12.4, "magnetic_order": "none", "dimensions_of_bonding": 3, "is_polar": false, "nearest_neighbours_Å": {"Ni–Ni": 2.44, "Nb–Ni": 2.59, "Zr–Ni": 2.59}, "neighbours": {"Zr": "12 Ni (6 at 2.59 and 6 at 2.66 Å) [anticuboctahedron]", "Nb": "12 Ni (6 at 2.59 and 6 at 2.64 Å) [anticuboctahedron]", "Ni1": "8 Ni (2 at 2.51, 4 at 2.58 and 2 at 2.66 Å), 2 Zr at 2.59 Å and 2 Nb at 2.64 Å [anticuboctahedron]", "Ni2": "8 Ni (2 at 2.44, 4 at 2.58 and 2 at 2.73 Å), 2 Nb at 2.59 Å and 2 Zr at 2.66 Å [anticuboctahedron]"}, "shortest_distances_of_other_pairs_Å": {"Zr–Nb": 3.67}, "lowest_mixture_of_other_formulas": [{"formula": "NbNi3", "space_group": "Pmmn", "share_of_atoms": 0.5, "formation_energy_eV_per_atom": -0.281, "structure_is_from": "the Materials Project"}, {"formula": "ZrNi3", "space_group": "P6_3/mmc", "share_of_atoms": 0.5, "formation_energy_eV_per_atom": -0.441, "structure_is_from": "the Materials Project"}], "energy_above_that_mixture_meV_per_atom": 13}, "structure": {"cell": {"a": 5.17, "c": 4.285}, "sites": [["Zr", "1a", 0, 0, 0], ["Nb", "1d", "1/3", "2/3", 0.5], ["Ni", "3j", 0.5048, 0.4952, 0], ["Ni", "3k", 0.8237, 0.1763, 0.5]], "relaxed_in": "r²SCAN", "before_relaxation": {"source": "a calculated one from the Alexandria database", "space_group": "P-6m2", "cell": {"a": 5.23, "c": 4.335}, "sites": [["Zr", "1a", 0, 0, 0], ["Nb", "1d", "1/3", "2/3", 0.5], ["Ni", "3j", 0.5041, 0.4959, 0], ["Ni", "3k", 0.8242, 0.1758, 0.5]]}}, "notes_on_the_results": {"notes": ["The relaxed crystal is itself among the listed phases, one from Alexandria.", "No lower state came from starting with parallel or opposed spins."]}, "run_times": {"relaxation_and_ground_state": ["The learned potential PET-OMat, first guess at the structure, which DFT may not use (8 atoms): 12 s on 4 vCPUs (Intel Xeon).", "r²SCAN single point, 12 runs: from 6 s (8 atoms, 384 k-points, light settings) to 2.4 min (16 atoms, 192 k-points, spin-polarised, light settings) on 4 vCPUs, summing to 8.1 min.", "r²SCAN relaxation, 2 runs (8 atoms): 15 s (441 k-points, 6 steps) and 27 s (1,200 k-points, 4 steps) on 4 vCPUs (Intel Xeon 6975P-C).", "r²SCAN single point with band energies (8 atoms, 576 k-points, bands at 192 k-points): 64 s on 4 vCPUs (AMD EPYC 7R32).", "Together these used 40 vCPU-minutes."]}}